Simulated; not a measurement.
{"formula": "La6MgZn3", "space_group": "P2_1/m", "property": "relaxed structure and formation energy", "method": {"name": "r²SCAN", "program": "dft", "known_error": "On alloys and other crystals with few anions or none in our tests, it missed measured formation enthalpies by 0.05 eV per atom and volumes by 1.5% on average. Its competing phases and elements may have used any of our builds. Put on one zero, their energies agreed within 0.13 meV per atom in nine of ten, but about one magnetic run in fifty ended in another state."}, "notes": ["The hull is built from a list of measured and predicted phases of these elements, in the same method. Most of those were relaxed by a learned potential and then loosely by DFT, which in a few left the potential's cell as it was.", "The states at the Fermi level are averaged over about 0.1 eV.", "A label such as La1 counts that element's sites, in the structure's order.", "The formation energy is relative to double hcp La, hcp Mg and hcp Zn.", "Our list of phases has no other structure of this formula, so none was compared."], "structure": {"cell": {"a": 9.646, "b": 5.331, "c": 11.805, "beta": 107.1}, "sites": [["La", "2e", 0.0317, 0.25, 0.4093], ["La", "2e", 0.2141, 0.25, 0.991], ["La", "2e", 0.3832, 0.25, 0.3497], ["La", "2e", 0.3995, 0.25, 0.6166], ["La", "2e", 0.6844, 0.25, 0.2135], ["La", "2e", 0.8602, 0.25, 0.8196], ["Mg", "2e", 0.5402, 0.25, 0.9132], ["Zn", "2e", 0.125, 0.25, 0.714], ["Zn", "2e", 0.7295, 0.25, 0.5261], ["Zn", "2e", 0.9598, 0.25, 0.1225]], "relaxed_in": "r²SCAN", "before_relaxation": {"source": "a calculated one from the Alexandria database", "space_group": "P2_1/m", "cell": {"a": 9.632, "b": 5.353, "c": 11.803, "beta": 107.1}, "sites": [["La", "2e", 0.0345, 0.25, 0.4091], ["La", "2e", 0.2193, 0.25, 0.9927], ["La", "2e", 0.3819, 0.25, 0.3487], ["La", "2e", 0.4023, 0.25, 0.6188], ["La", "2e", 0.6802, 0.25, 0.2105], ["La", "2e", 0.8575, 0.25, 0.8164], ["Mg", "2e", 0.542, 0.25, 0.9131], ["Zn", "2e", 0.1251, 0.25, 0.7131], ["Zn", "2e", 0.731, 0.25, 0.5239], ["Zn", "2e", 0.9572, 0.25, 0.1178]]}}, "values": {"formation_energy_eV_per_atom": -0.204, "energy_above_hull_meV_per_atom": 33, "cohesive_energy_eV_per_atom": 3.18, "band_gap_eV": 0.0, "states_at_fermi_level_per_eV_per_atom": 0.94, "unenhanced_sommerfeld_coefficient_mJ_per_K2_per_mol_of_atoms": 2.21, "density_g_per_cm3": 6.03, "volume_Å3_per_atom": 29.01, "magnetic_order": "none", "dimensions_of_bonding": 3, "is_polar": false, "nearest_neighbours_Å": {"La–La": 3.11, "La–Zn": 3.13, "La–Mg": 3.36}, "neighbours": {"La1": "7 Zn at 3.20 to 3.57 Å and 5 La at 3.47 to 3.67 Å", "La2": "4 Zn (1 at 3.13, 2 at 3.22 and 1 at 3.27 Å), 5 La (1 at 3.42, 2 at 3.68 and 2 at 3.91 Å) and 3 Mg (2 at 3.52 and 1 at 3.53 Å)", "La3": "7 La at 3.11 to 3.72 Å and 3 Zn (2 at 3.37 and 1 at 3.38 Å)", "La4": "6 La at 3.11 to 3.67 Å, 4 Zn (1 at 3.18, 2 at 3.20 and 1 at 3.64 Å) and 1 Mg at 3.36 Å", "La5": "4 Zn (1 at 3.14, 2 at 3.21 and 1 at 3.59 Å), 3 Mg (1 at 3.41 and 2 at 3.48 Å) and 6 La at 3.47 to 3.91 Å", "La6": "5 Zn at 3.14 to 3.42 Å, 5 La (1 at 3.42, 2 at 3.68 and 2 at 3.72 Å) and 1 Mg at 3.57 Å", "Mg": "8 La at 3.36 to 3.57 Å and 2 Mg at 3.58 Å", "Zn1 and Zn3": "8 La at 3.13 to 3.44 Å", "Zn2": "11 La at 3.20 to 3.64 Å"}, "shortest_distances_of_other_pairs_Å": {"Zn–Zn": 3.53}, "lowest_mixture_of_other_formulas": [{"formula": "La2Zn", "space_group": "I4/mmm", "share_of_atoms": 0.6, "formation_energy_eV_per_atom": -0.242, "structure_is_by_analogy": true}, {"formula": "La2MgZn", "space_group": "P4/mmm", "share_of_atoms": 0.4, "formation_energy_eV_per_atom": -0.231, "structure_is_from": "Alexandria"}], "energy_above_that_mixture_meV_per_atom": 33}, "notes_on_the_results": {"notes": ["DFT reaches this structure both by itself and after a learned potential has taken the relaxation's first steps. No distortion of lower symmetry was looked for, except any that an order of spins or orbitals brings, so the crystal may be unstable against one.", "No lower state came from starting with parallel or opposed spins."]}, "run_times": {"relaxation_and_ground_state": ["The learned potential PET-MAD, first guess at the structure, which DFT may not use (20 atoms): 16 s on 4 vCPUs (AMD EPYC).", "r²SCAN single point, 2 runs (20 atoms, 18 k-points, spin-polarised): 59 to 63 s each on 4 vCPUs (AMD EPYC).", "r²SCAN single point, 21 runs (20 atoms): from 15 s (60 k-points, light settings) to 52 s (60 k-points, spin-polarised, light settings) on 16 vCPUs, summing to 11 min.", "r²SCAN relaxation, 2 runs (20 atoms): 14 s (32 k-points, 5 steps) and 52 s (72 k-points, 9 steps) on 16 vCPUs (AMD EPYC).", "r²SCAN single point with band energies (20 atoms, 80 k-points, bands at 141 k-points): 37 s on 16 vCPUs (AMD EPYC).", "Together these used 3.5 vCPU-hours."]}}